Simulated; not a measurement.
{"formula": "BeCl2", "space_group": "Ibam", "property": "dielectric response", "method": {"name": "r²SCAN perturbation theory for the field, and r²SCAN+rVV10 finite displacements for the vibrations, at 0 K", "program": "dft", "known_error": "In our tests against measurements, in r²SCAN, electronic permittivities of main-group and closed-shell compounds were typically 4% too high (65 crystals), and static ones under 20 were 4% off (85, mostly measured at room temperature)."}, "notes": ["The indices and the reflectance, at normal incidence, hold well below the gap and above the vibrations, and the polarisability is by Clausius and Mossotti's relation. A single permittivity is a mean over directions, and the single index and the reflectance follow from the mean electronic permittivity. The principal indices are listed lowest first, and the birefringence is their spread.", "Tensors have x along a and y in the plane of a and b, and a Born tensor is that of the atom at its site's listed position, with a row for each direction of the field.", "The listed frequencies are harmonic, at Γ and transverse, with each degenerate set given once. Stability away from Γ wasn't calculated.", "The remaining notes are on the crystal's structure and ground state.", "A real form can lie above another if it is made at high pressure or temperature. DFT can also misrank two forms, as r²SCAN puts rutile above anatase, and hcp Co above bcc.", "The gap of a halide in r²SCAN+rVV10 is typically 25 to 35% too narrow, by our tests."], "caution": "The crystal's structure or ground state is in some doubt; see the notes after the results.", "values": {"static_permittivity": 3.62, "electronic_permittivity": 2.61, "ionic_permittivity": 1.01, "refractive_index": 1.61, "principal_refractive_indices": [1.583, 1.588, 1.671], "birefringence": 0.088, "reflectance_below_the_gap": 0.055, "electronic_polarisability_Å3_per_formula_unit": 5.41, "static_permittivity_tensor": [[3.03, 0, 0], [0, 3.03, 0], [0, 0, 4.81]], "electronic_permittivity_tensor": [[2.51, 0, 0], [0, 2.52, 0], [0, 0, 2.79]], "born_charges_e": [{"site": "Be", "mean": 1.65, "tensor": [[1.34, 0, 0], [0, 1.35, 0], [0, 0, 2.26]]}, {"site": "Cl", "mean": -0.83, "tensor": [[-0.67, -0.35, 0], [-0.36, -0.67, 0], [0, 0, -1.13]]}], "infrared_active_frequencies_cm-1": [170, 172, 490, 588, 597], "permittivity_that_each_adds": [0.01, 0.0, 0.67, 0.17, 0.17], "other_optical_frequencies_cm-1": [79, 152, 172, 179, 280, 287, 338, 424, 425, 694], "highest_polar_longitudinal_frequency_cm-1": 653}, "measured": ["Measured on BeCl2 (phase not stated): refractive index 1.719 (293 K)."], "structure": {"cell": {"a": 5.155, "b": 9.693, "c": 5.204}, "sites": [["Be", "4a", 0, 0, 0.25], ["Cl", "8j", 0.2129, 0.1135, 0]], "relaxed_in": "r²SCAN+rVV10", "starting_structure": "a measured one from the Crystallography Open Database"}, "ground_state": {"method": "r²SCAN+rVV10", "program": "dft", "energy_above_hull_meV_per_atom": 16, "magnetic_order": "none"}, "notes_on_the_results": {"notes": ["Of the 1.01 that the ions add to the mean permittivity, 0.67 comes from the vibration at 490 cm⁻¹ (kinetic energy 89% Be and 11% Cl), 0.17 from that at 588 cm⁻¹ (84% Be and 16% Cl) and 0.17 from that at 597 cm⁻¹ (85% Be and 15% Cl). The polar vibrations' mean frequency, weighted by what each adds and taken over inverse squares, is 518 cm⁻¹. That leaves out those under 490 cm⁻¹, which together add only 0.01.", "The lowest optical vibration's kinetic energy is 100% Cl, and the highest one's 94% Be.", "The structure's symmetry forbids piezoelectricity.", "The remaining notes are on the crystal's structure and ground state.", "The crystal lies 16 meV per atom above another structure of this formula, a measured one (COD 1526854) in space group I4_1/acd."]}, "run_times": {"this_property": ["r²SCAN+rVV10 finite-difference Γ-point phonons with their ground state (6 atoms, 75 k-points): 9 s on 16 vCPUs (AMD EPYC).", "r²SCAN DFPT permittivity and Born charges with their ground state (6 atoms, 75 k-points, further k-points of its own for the field's response): 12 s on 4 vCPUs (AMD EPYC).", "Together these used 3.2 vCPU-minutes."]}}